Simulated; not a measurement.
{"material": "WTe₂ on MoSi₂N₄", "family": "stacked monolayers of unlike semiconductors", "design": {"first": "MoSi2N4", "second": "WTe2"}, "what": "The band offsets of one monolayer on another. The barrier for an electron is the second sheet's conduction edge less the first's, and for a hole the first's valence edge less the second's. Where a sheet's two faces are of different elements, the one named last faces the other sheet. A polar sheet's free structure may be given either way up. No sheet's stability was tested. Structures are Cartesian, in Å.", "method": "Each free sheet is relaxed in r²SCAN+rVV10 within its structure type, after a rough relaxation in PBEsol. Its band edges against the vacuum are HSE06's, with r²SCAN's shift by spin–orbit coupling. A slightly strained common cell, relaxed in r²SCAN+rVV10, adds the dipole that joining makes. It stands for a twisted or incommensurate stack, on which the spacing and binding depend. The sheets' mixing of states and screening of each other are left out, as are excitons, and an alloy is one ordered cell. All is in VASP, without spin polarisation.", "check_against_measurements": {"summary": "No barrier for electrons was scored against a measurement in this family. Five between dichalcogenides of Mo, W or Pt were missed by 0.07 eV on average (Baranowski 2017, Li 2021, Catanzaro 2023, Zhao 2024, Zhang 2025). The one that was found for another sheet, from MoS₂ into BN, is converted from two measurements for holes that disagree (Xing 2020, Huberich 2026), and the calculation is 1.3 eV under their mean. The barrier for holes failed its check, mostly through doubtful measurements that it missed by up to 2.8 eV, as from WSe₂ into SnS₂ (Zribi 2019). It was 0.4 to 0.5 eV too small into BN from three dichalcogenides (Ulstrup 2019, Sushko 2020, Magorrian 2022), and 0.4 too large from MoSe₂ into PbI₂ (Xiao 2020). From WS₂ into GaS it is 0.97 eV, against 0.58 for stoichiometric GaS and 0.92 for a sulphur-poor film (Lu 2021). The least change below is a guess from those misses. No binding energy was checked.", "properties": {"barrier for electrons": {"bar": "unchecked", "least_change_taken_as_resolved": "0.6 eV"}}, "failed": {"barrier for holes": "an error in a change of 1.12 eV, against a bar of 0.35 and 1.07 for predicting no change, mostly through three doubtful measurements among nine"}}, "warnings": ["This is the prismatic form of WTe₂. The monolayer that is grown has the distorted 1T′ structure instead, with a far smaller gap (Tang et al., arXiv:1703.03151)."], "caution": "Some of these results are doubtful; see the notes after them.", "first": {"name": "MoSi2N4", "formula": "MoSi2N4", "structure_type": "seven planes, like MoSi₂N₄", "edges_against_the_facing_vacuum_eV": {"r2SCAN": {"valence": -5.444, "conduction": -3.516}, "HSE06": {"valence": -5.892, "conduction": -3.493}, "HSE06_with_spin_orbit_shift": {"valence": -5.893, "conduction": -3.497}}, "edges_in_this_cell's_zone": ["Γ", "K"], "gap_eV": 2.396, "least_direct_gap_eV": 2.538, "vacuum_rise_from_far_to_facing_side_eV": -0.0, "before_relaxing": {"symbols": ["N", "Si", "N", "Mo", "N", "Si", "N"], "cell": [[2.9484, 0.0, 0.0], [-1.4742, 2.553389, 0.0], [0.0, 0.0, 21.283563]], "positions": [[1.4742, 0.85113, 7.0], [0.0, 1.70226, 7.643982], [0.0, 1.70226, 9.463982], [0.0, 0.0, 10.641782], [0.0, 1.70226, 11.819581], [0.0, 1.70226, 13.639581], [1.4742, 0.85113, 14.283563]]}, "relaxed": {"symbols": ["N", "Si", "N", "Mo", "N", "Si", "N"], "cell": [[2.891217, 0.0, 0.0], [-1.445609, 2.503867, 0.0], [0.0, 0.0, 20.957404]], "positions": [[1.445609, 0.834622, 7.0], [0.0, 1.669245, 7.495911], [0.0, 1.669245, 9.231317], [0.0, -0.0, 10.478702], [0.0, 1.669245, 11.726088], [0.0, 1.669245, 13.461494], [1.445609, 0.834622, 13.957404]]}}, "second": {"name": "WTe2", "formula": "WTe2", "structure_type": "trigonal prisms, like MoS₂", "edges_against_the_facing_vacuum_eV": {"r2SCAN": {"valence": -4.834, "conduction": -3.668}, "HSE06": {"valence": -4.999, "conduction": -3.532}, "HSE06_with_spin_orbit_shift": {"valence": -4.718, "conduction": -3.578}}, "edges_in_this_cell's_zone": ["K", "K"], "gap_eV": 1.139, "least_direct_gap_eV": 1.139, "vacuum_rise_from_far_to_facing_side_eV": -0.0, "before_relaxing": {"symbols": ["Te", "W", "Te"], "cell": [[3.6025, 0.0, 0.0], [-1.80125, 3.119857, 0.0], [0.0, 0.0, 17.598054]], "positions": [[-0.0, 2.079904, 7.0], [0.0, 0.0, 8.799027], [-0.0, 2.079904, 10.598054]]}, "relaxed": {"symbols": ["Te", "W", "Te"], "cell": [[3.541878, 0.0, 0.0], [-1.770939, 3.067357, 0.0], [0.0, 0.0, 17.598324]], "positions": [[-0.0, 2.044904, 7.0], [-0.0, 0.0, 8.799162], [-0.0, 2.044904, 10.598324]]}}, "alignment": "type II, with electrons in MoSi₂N₄ and holes in WTe₂, 1.09 eV apart", "barriers_from_first_into_second_eV": {"electron": 0.051, "hole": -1.308}, "stack": {"principal_strains": [[0.0097, 0.0097], [-0.0094, -0.0094]], "spacing_A": 3.621, "rigid_binding_meV_per_A2": 19.04, "rise_of_second_sheet_by_the_dipole_eV": 0.132, "before_relaxing": {"symbols": ["N", "Si", "N", "Mo", "N", "Si", "N", "N", "Si", "N", "Mo", "N", "Si", "N", "N", "Si", "N", "Mo", "N", "Si", "N", "N", "Si", "N", "Mo", "N", "Si", "N", "N", "Si", "N", "Mo", "N", "Si", "N", "N", "Si", "N", "Mo", "N", "Si", "N", "N", "Si", "N", "Mo", "N", "Si", "N", "N", "Si", "N", "Mo", "N", "Si", "N", "N", "Si", "N", "Mo", "N", "Si", "N", "N", "Si", "N", "Mo", "N", "Si", "N", "N", "Si", "N", "Mo", "N", "Si", "N", "N", "Si", "N", "Mo", "N", "Si", "N", "N", "Si", "N", "Mo", "N", "Si", "N", "Te", "W", "Te", "Te", "W", "Te", "Te", "W", "Te", "Te", "W", "Te", "Te", "W", "Te", "Te", "W", "Te", "Te", "W", "Te", "Te", "W", "Te", "Te", "W", "Te"], "cell": [[10.525514, 0.0, 0.0], [-5.262757, 9.115361, 0.0], [0.0, 0.0, 27.840728]], "positions": [[-2.833793, 6.778089, 7.0], [-1.214483, 7.245543, 7.495911], [-1.214483, 7.245543, 9.231317], [-2.428965, 8.41418, 10.478702], [-1.214483, 7.245543, 11.726088], [-1.214483, 7.245543, 13.461494], [-2.833793, 6.778089, 13.957404], [-1e-06, 6.076907, 7.0], [1.61931, 6.544362, 7.495911], [1.61931, 6.544362, 9.231317], [0.404827, 7.712998, 10.478702], [1.61931, 6.544362, 11.726088], [1.61931, 6.544362, 13.461494], [-1e-06, 6.076907, 13.957404], [2.833792, 5.375726, 7.0], [4.453102, 5.84318, 7.495911], [4.453102, 5.84318, 9.231317], [3.23862, 7.011816, 10.478702], [4.453102, 5.84318, 11.726088], [4.453102, 5.84318, 13.461494], [2.833792, 5.375726, 13.957404], [5.667584, 4.674544, 7.0], [7.286894, 5.141998, 7.495911], [7.286894, 5.141998, 9.231317], [6.072412, 6.310635, 10.478702], [7.286894, 5.141998, 11.726088], [7.286894, 5.141998, 13.461494], [5.667584, 4.674544, 13.957404], [-2.024138, 3.973362, 7.0], [-0.404828, 4.440817, 7.495911], [-0.404828, 4.440817, 9.231317], [-1.61931, 5.609453, 10.478702], [-0.404828, 4.440817, 11.726088], [-0.404828, 4.440817, 13.461494], [-2.024138, 3.973362, 13.957404], [0.809654, 3.272181, 7.0], [2.428965, 3.739635, 7.495911], [2.428965, 3.739635, 9.231317], [1.214482, 4.908272, 10.478702], [2.428965, 3.739635, 11.726088], [2.428965, 3.739635, 13.461494], [0.809654, 3.272181, 13.957404], [3.643447, 2.570999, 7.0], [5.262757, 3.038453, 7.495911], [5.262757, 3.038453, 9.231317], [4.048275, 4.20709, 10.478702], [5.262757, 3.038453, 11.726088], [5.262757, 3.038453, 13.461494], [3.643447, 2.570999, 13.957404], [6.477239, 1.869817, 7.0], [8.096549, 2.337272, 7.495911], [8.096549, 2.337272, 9.231317], [6.882067, 3.505908, 10.478702], [8.096549, 2.337272, 11.726088], [8.096549, 2.337272, 13.461494], [6.477239, 1.869817, 13.957404], [9.311031, 1.168636, 7.0], [0.404827, 1.63609, 7.495911], [0.404827, 1.63609, 9.231317], [-0.809655, 2.804727, 10.478702], [0.404827, 1.63609, 11.726088], [0.404827, 1.63609, 13.461494], [9.311031, 1.168636, 13.957404], [1.619309, 0.467454, 7.0], [3.23862, 0.934908, 7.495911], [3.23862, 0.934908, 9.231317], [2.024137, 2.103545, 10.478702], [3.23862, 0.934908, 11.726088], [3.23862, 0.934908, 13.461494], [1.619309, 0.467454, 13.957404], [-0.809656, 8.881634, 7.0], [6.072412, 0.233727, 7.495911], [6.072412, 0.233727, 9.231317], [4.85793, 1.402363, 10.478702], [6.072412, 0.233727, 11.726088], [6.072412, 0.233727, 13.461494], [-0.809656, 8.881634, 13.957404], [2.024136, 8.180452, 7.0], [3.643447, 8.647907, 7.495911], [3.643447, 8.647907, 9.231317], [7.691722, 0.701182, 10.478702], [3.643447, 8.647907, 11.726088], [3.643447, 8.647907, 13.461494], [2.024136, 8.180452, 13.957404], [4.857929, 7.479271, 7.0], [-4.048275, 7.946725, 7.495911], [-4.048275, 7.946725, 9.231317], [0.0, 0.0, 10.478702], [-4.048275, 7.946725, 11.726088], [-4.048275, 7.946725, 13.461494], [4.857929, 7.479271, 13.957404], [-1.444253, 5.23409, 20.840728], [-3.198505, 6.246908, 19.041566], [-1.444253, 5.23409, 17.242404], [2.064252, 5.23409, 20.840728], [0.31, 6.246908, 19.041566], [2.064252, 5.23409, 17.242404], [5.572756, 5.23409, 20.840728], [3.818505, 6.246908, 19.041566], [5.572756, 5.23409, 17.242404], [0.309999, 2.195636, 20.840728], [-1.444252, 3.208454, 19.041566], [0.309999, 2.195636, 17.242404], [3.818504, 2.195636, 20.840728], [2.064252, 3.208454, 19.041566], [3.818504, 2.195636, 17.242404], [7.327009, 2.195636, 20.840728], [5.572757, 3.208454, 19.041566], [7.327009, 2.195636, 17.242404], [-3.198506, 8.272544, 20.840728], [0.31, 0.17, 19.041566], [-3.198506, 8.272544, 17.242404], [0.309999, 8.272544, 20.840728], [3.818505, 0.17, 19.041566], [0.309999, 8.272544, 17.242404], [3.818504, 8.272544, 20.840728], [7.32701, 0.17, 19.041566], [3.818504, 8.272544, 17.242404]]}, "relaxed": {"symbols": ["N", "Si", "N", "Mo", "N", "Si", "N", "N", "Si", "N", "Mo", "N", "Si", "N", "N", "Si", "N", "Mo", "N", "Si", "N", "N", "Si", "N", "Mo", "N", "Si", "N", "N", "Si", "N", "Mo", "N", "Si", "N", "N", "Si", "N", "Mo", "N", "Si", "N", "N", "Si", "N", "Mo", "N", "Si", "N", "N", "Si", "N", "Mo", "N", "Si", "N", "N", "Si", "N", "Mo", "N", "Si", "N", "N", "Si", "N", "Mo", "N", "Si", "N", "N", "Si", "N", "Mo", "N", "Si", "N", "N", "Si", "N", "Mo", "N", "Si", "N", "N", "Si", "N", "Mo", "N", "Si", "N", "Te", "W", "Te", "Te", "W", "Te", "Te", "W", "Te", "Te", "W", "Te", "Te", "W", "Te", "Te", "W", "Te", "Te", "W", "Te", "Te", "W", "Te", "Te", "W", "Te"], "cell": [[10.525514, 0.0, 0.0], [-5.262757, 9.115361, 0.0], [0.0, 0.0, 28.18131]], "positions": [[-2.833976, 6.777674, 7.000606], [-1.214544, 7.244924, 7.487262], [-1.214644, 7.245444, 9.225962], [-2.428995, 8.414096, 10.467539], [-1.214524, 7.245018, 11.710187], [-1.214875, 7.244894, 13.448226], [-2.833729, 6.775916, 13.93466], [-1.5e-05, 6.076884, 7.000613], [1.618818, 6.544707, 7.487229], [1.619341, 6.544647, 9.225903], [0.404717, 7.712998, 10.467544], [1.618948, 6.544794, 11.709348], [1.619875, 6.545391, 13.447062], [0.00116, 6.077745, 13.935327], [2.833648, 5.375844, 7.000791], [4.452683, 5.843744, 7.486685], [4.453263, 5.843229, 9.225283], [3.2387, 7.012042, 10.467591], [4.453352, 5.84335, 11.707535], [4.454052, 5.842457, 13.444853], [2.836397, 5.376862, 13.928559], [5.667049, 4.674559, 7.000523], [7.28671, 5.141639, 7.487151], [7.286893, 5.141857, 9.225592], [6.072661, 6.310732, 10.467414], [7.287395, 5.141777, 11.709186], [7.287081, 5.140509, 13.44704], [5.667566, 4.671733, 13.926368], [-2.023987, 3.973388, 7.000879], [-0.404294, 4.441058, 7.487243], [-0.404778, 4.440687, 9.225982], [-1.619302, 5.609407, 10.467498], [-0.404688, 4.441425, 11.709803], [-0.404121, 4.441593, 13.447911], [-2.023884, 3.972135, 13.933554], [0.810042, 3.272211, 7.000467], [2.429318, 3.739661, 7.487079], [2.428976, 3.739648, 9.225403], [1.214406, 4.908477, 10.467212], [2.428757, 3.740326, 11.707558], [2.429476, 3.741044, 13.444704], [0.811299, 3.275184, 13.931806], [3.643648, 2.570488, 7.000542], [5.262751, 3.038422, 7.486856], [5.262811, 3.038343, 9.225327], [4.048262, 4.207192, 10.466665], [5.262692, 3.038057, 11.706706], [5.261984, 3.03771, 13.442936], [3.642547, 2.572511, 13.92517], [6.477541, 1.870203, 7.00046], [8.097218, 2.337329, 7.48677], [8.09642, 2.337155, 9.225615], [6.882232, 3.505791, 10.467272], [8.096545, 2.337321, 11.70977], [8.095819, 2.337078, 13.448233], [6.474222, 1.869076, 13.929494], [9.311356, 1.168736, 7.000156], [0.405262, 1.636045, 7.486829], [0.404651, 1.636163, 9.225516], [-0.809761, 2.804756, 10.467954], [0.404581, 1.636459, 11.710337], [0.405087, 1.637611, 13.449282], [9.310559, 1.168936, 13.934586], [1.619198, 0.467078, 7.00003], [3.238322, 0.934237, 7.486719], [3.238576, 0.934938, 9.225385], [2.023911, 2.103622, 10.467378], [3.238438, 0.934515, 11.708191], [3.237942, 0.935267, 13.44585], [1.618955, 0.468903, 13.932776], [-0.809692, 8.881418, 7.000821], [6.0722, 0.234016, 7.487166], [6.072423, 0.233736, 9.225712], [4.857864, 1.402096, 10.467067], [6.071955, 0.233157, 11.709577], [6.071008, 0.233272, 13.447882], [-0.812287, 8.882216, 13.933136], [2.023881, 8.18078, 7.000591], [3.643247, 8.648338, 7.486841], [3.643431, 8.647954, 9.225601], [7.69172, 0.701056, 10.468107], [3.643637, 8.647906, 11.710681], [3.643643, 8.647838, 13.450041], [2.023815, 8.180673, 13.934365], [4.857638, 7.479533, 7.0], [-4.048573, 7.946344, 7.486829], [-4.048235, 7.946788, 9.225483], [-9e-06, 9.4e-05, 10.468263], [-4.047847, 7.946787, 11.710188], [-4.047607, 7.946126, 13.448907], [4.859664, 7.477516, 13.932295], [-1.444228, 5.234006, 21.18131], [-3.197583, 6.247457, 19.368594], [-1.443699, 5.235544, 17.551622], [2.0644, 5.233802, 21.18067], [0.309351, 6.246909, 19.367877], [2.060429, 5.233598, 17.553303], [5.572588, 5.234045, 21.180841], [3.817592, 6.247665, 19.366958], [5.572586, 5.237429, 17.554918], [0.310146, 2.19526, 21.180509], [-1.443328, 3.209435, 19.367894], [0.309522, 2.193497, 17.552421], [3.81868, 2.195557, 21.180683], [2.063378, 3.207712, 19.367297], [3.819686, 2.192614, 17.55559], [7.327064, 2.195753, 21.180329], [5.57346, 3.209116, 19.367527], [7.330597, 2.197511, 17.55334], [-3.19861, 8.273029, 21.180646], [0.309234, 0.169348, 19.366766], [-3.198159, 8.271005, 17.552099], [0.310377, 8.272531, 21.180683], [3.819436, 0.168569, 19.367965], [0.310523, 8.271403, 17.551479], [3.81842, 8.272547, 21.180361], [7.327148, 0.170027, 19.366588], [3.816713, 8.27382, 17.55165]]}}, "notes_on_the_results": {"warnings": ["One barrier is too near zero for this method to settle the type of alignment."]}, "run_times": ["r²SCAN+rVV10 relaxation of a free sheet in VASP, on 11×11 k-points (7 atoms): 274 s on 16 vCPUs (AMD EPYC).", "r²SCAN and HSE06 bands of a free sheet in VASP, on 18×18 k-points, 2 runs (3 to 7 atoms): 364 to 652 s each on 16 vCPUs (AMD EPYC).", "r²SCAN bands of a free sheet with spin–orbit coupling in VASP, on 36×36 k-points, 2 runs (3 to 7 atoms): 452 to 865 s each on 16 vCPUs (AMD EPYC).", "r²SCAN+rVV10 relaxation of a free sheet in VASP, on 9×9 k-points (3 atoms): 290 s on 16 vCPUs (Intel Xeon).", "r²SCAN+rVV10 search for the stack's spacing in VASP, on 2×2 k-points (118 atoms): 2,820 s on 60 vCPUs (AMD EPYC).", "r²SCAN+rVV10 relaxation of the stack in VASP, on 2×2 k-points (118 atoms): 2,717 s on 60 vCPUs (AMD EPYC).", "r²SCAN+rVV10 energy and dipole of the stack in VASP, on 2×2 k-points (118 atoms): 1,384 s on 60 vCPUs (AMD EPYC).", "r²SCAN+rVV10 energy and dipole of the stack's lower sheet in VASP, on 2×2 k-points (91 atoms): 583 s on 60 vCPUs (AMD EPYC).", "r²SCAN+rVV10 energy and dipole of the stack's upper sheet in VASP, on 2×2 k-points (27 atoms): 268 s on 60 vCPUs (AMD EPYC)."]}